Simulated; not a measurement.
{"material": "V₃Rh on GaN(0001)", "family": "contacts to nitride semiconductors", "design": {"semiconductor": "GaN", "face": "(0001)", "contact": "V3Rh"}, "name": "V₃Rh on GaN(0001)", "semiconductor": "GaN", "semiconductor_face": "(0001)", "contact": "V3Rh", "contact_structure": "relaxed from COD 1538188", "contact_space_group": "Pm-3n", "spin": "none, so any magnetic order is left out", "terminating_element": null, "segregated_element": null, "method": "Periodic cells of alternating semiconductor and contact, each with two interfaces and its own orientation of the contact, which takes the strain. The learned potential PET-MAD chose each cell's endings and arrangement. Our DFT code then relaxed all but the semiconductor's middle in r²SCAN (PAW, 480 eV). A barrier joins r²SCAN's Fermi level to the bulk's HSE06 band edges through the electrostatic potential in that middle, with spin–orbit coupling in the valence edge. It is the named face's, and the interface energy is the mean of that face's and the opposite one's. The interface energy is against the bulk semiconductor and the strained contact, whose strain energy is the learned potential's, at the chemical potentials given, which are in the middle of any range that is left free, and against the pure element for any added atoms. That with no reservoir has each cell at the potentials that favour it least, of those that the two crystals allow. A relaxation has settled once its forces are under 0.12 eV/Å and the next step promises under 0.03 eV, or once they are under 0.35 eV/Å and two steps have gained under 0.03 eV.", "check_against_measurements": {"summary": "This method failed its comparison with measurements on such contacts. Against published electron barriers of 13 contacts on GaN and AlN, it was 1.16 eV off (root mean square), though studies of n-type and p-type layers differ by more than that among themselves. Within one study, the difference between two contacts was 1.00 eV off, which is worse than the 0.42 eV of predicting none. AlGaN₂, BN, most compounds and interface energies are unchecked. That comparison came before the search was made to favour stoichiometric faces, and a rerun of most of its cases was still worse than predicting none. The calculated gaps of GaN and AlN are 3.15 and 5.61 eV, against a measured 3.43 (Liu et al., MRS Proceedings) and 6.02 (Physical Review B 82, 075208, 2010). So these values are this method's, and aren't known to be a real contact's.", "properties": {}}, "notes": ["with one cell, the barrier is that of the arrangement found, and another search could give a different one", "on this polar face the barrier is rough, as the potential's slope in the semiconductor's middle is followed in a straight line to the face", "every interface is clean and at 0 K; the search lets the outer 3 to 4 Å of each crystal mix, which for a reactive metal can take up most or all of the contact, as that may be only 11 Å thick", "the search is short and can miss the lowest arrangement, and the barriers have no image lowering or band bending", "the k-mesh is shifted to leave out the zone's centre, so states at a band's very edge aren't sampled; a negative barrier means that the Fermi level lies in the band, and its size is rough", "VASP supplied the band edges' small steps from the k-mesh to the true extrema, and the spin–orbit shift", "in choosing the cells, any more or less N than a stoichiometric face has was priced at whichever end of the semiconductor's range of chemical potentials favours it least", "the search could add or remove outer atoms, so the element that meets the contact needn't be the one that usually ends this face"], "caution": "Some of these results are doubtful; see the notes after them.", "electron_barrier_eV": 0.09, "hole_barrier_eV": 3.07, "hse06_band_gap_eV": 3.15, "interface_energy_J_per_m2": 0.89, "interface_energy_with_no_reservoir_J_per_m2": 1.7, "values_are": "means over the cells", "cells_without_a_result": 0, "barrier_standard_error_eV": 0.27, "barrier_standard_error_is": "from the 0.27 eV by which such a contact's cells usually scatter", "chemical_potentials_against_the_elements_eV": {"Ga": -0.65, "N": -0.65, "V": -0.24, "Rh": -0.73}, "cells": [{"contact_face": "(111)", "contact_strains_percent": [-5.0, -5.0], "area_angstrom2": 35.2, "formula": "Ga32N36Rh8V28", "electron_barrier_eV": 0.09, "hole_barrier_eV": 3.07, "interface_energy_J_per_m2": 0.89, "rough_electron_barrier_at_the_opposite_face_eV": 1.42, "k_mesh": [6, 6, 1], "largest_force_eV_per_angstrom": 0.081, "relaxation_settled": true, "thickest_mixed_layer_angstrom": 0.7, "contact_atoms": 36, "contact_atoms_over_3.6_angstrom_from_the_semiconductors": 19, "structure_from_the_learned_potential": {"lattice_angstrom": [[6.377, 0.0, 0.0], [-3.188, 5.523, 0.0], [-1.688, 0.971, 35.027]], "species": ["Rh", "V", "V", "V", "Rh", "N", "V", "V", "V", "Rh", "N", "N", "N", "Ga", "Ga", "Ga", "Ga", "N", "N", "N", "N", "Ga", "Ga", "Ga", "Ga", "N", "N", "N", "N", "Ga", "Ga", "Ga", "Ga", "N", "N", "N", "N", "Ga", "Ga", "Ga", "Ga", "N", "N", "N", "N", "Ga", "Ga", "Ga", "Ga", "N", "N", "N", "N", "Ga", "Ga", "Ga", "Ga", "N", "N", "N", "N", "Ga", "Ga", "Ga", "Ga", "N", "Ga", "N", "Ga", "N", "Ga", "Ga", "N", "N", "V", "N", "N", "N", "V", "V", "V", "V", "V", "V", "Rh", "V", "V", "V", "Rh", "V", "V", "V", "Rh", "V", "V", "V", "Rh", "V", "V", "V", "Rh", "V", "V", "V"], "cartesian_positions_angstrom": [[3.288, 3.688, -14.818], [2.598, 1.286, -14.28], [-0.7, 4.239, -14.246], [1.604, 5.39, -14.204], [0.029, 1.775, -13.623], [2.935, 1.866, -12.568], [1.617, 3.254, -12.472], [-2.669, 5.23, -12.46], [4.528, 2.721, -12.399], [-0.043, 5.484, -11.919], [-3.136, 5.498, -10.643], [1.566, 2.823, -10.586], [4.767, 2.711, -10.544], [1.523, 4.699, -10.066], [0.024, 1.82, -10.042], [3.124, 1.755, -10.036], [-1.473, 4.61, -10.03], [0.007, 1.832, -8.101], [1.591, 4.628, -8.107], [-1.572, 4.6, -8.09], [3.175, 1.829, -8.085], [4.783, 2.748, -7.472], [1.59, 2.775, -7.47], [0.01, -0.001, -7.463], [3.194, 0.005, -7.424], [0.004, -0.002, -5.515], [4.783, 2.759, -5.519], [0.002, 5.523, -5.492], [1.594, 2.767, -5.518], [1.6, 4.603, -4.862], [3.188, 1.847, -4.865], [-1.594, 4.598, -4.864], [0.002, 1.842, -4.87], [1.594, 4.602, -2.917], [3.188, 1.841, -2.917], [-1.594, 4.602, -2.917], [0.0, 1.841, -2.917], [0.0, 0.0, -2.277], [4.783, 2.761, -2.277], [0.0, 5.522, -2.277], [1.594, 2.761, -2.277], [0.0, 0.0, -0.32], [4.783, 2.761, -0.32], [0.0, 5.522, -0.32], [1.594, 2.761, -0.32], [1.594, 4.602, 0.32], [3.188, 1.841, 0.32], [-1.594, 4.602, 0.32], [0.0, 1.841, 0.32], [1.594, 4.602, 2.277], [3.188, 1.841, 2.277], [-1.594, 4.602, 2.277], [0.0, 1.841, 2.277], [0.0, 0.0, 2.917], [4.783, 2.761, 2.917], [0.0, 5.522, 2.917], [1.594, 2.761, 2.917], [0.002, -0.012, 4.888], [4.782, 2.761, 4.896], [0.007, 5.529, 4.888], [1.582, 2.762, 4.888], [1.594, 4.601, 5.498], [3.175, 1.849, 5.493], [-1.581, 4.608, 5.494], [-0.003, 1.825, 5.493], [-0.018, 1.793, 7.474], [3.204, 5.461, 8.103], [3.152, 1.874, 7.472], [0.041, 5.567, 8.102], [1.592, 4.601, 7.494], [1.529, 2.773, 8.101], [4.777, 2.76, 8.044], [-1.551, 4.612, 7.474], [4.779, 2.758, 9.964], [1.595, 0.915, 10.251], [1.319, 2.825, 10.156], [0.199, 5.718, 10.156], [3.262, 5.244, 10.158], [5.123, 1.047, 10.78], [3.126, 3.317, 10.784], [-0.284, 3.904, 10.779], [0.849, 2.316, 12.173], [3.173, 0.858, 12.17], [-2.437, 5.103, 12.171], [4.779, 2.759, 12.88], [2.417, 3.264, 13.585], [0.021, 4.555, 13.584], [2.338, 5.984, 13.588], [1.592, 0.917, 14.32], [3.99, 1.385, 15.03], [-0.011, 2.764, 15.026], [3.983, 4.132, 15.026], [1.591, 4.6, 15.77], [0.007, 0.915, 16.48], [2.383, 2.295, 16.473], [-0.797, 5.064, 16.474], [4.779, 2.766, 17.192], [0.804, 3.252, 17.966], [3.16, 4.593, 17.95], [0.815, 5.958, 17.961], [1.598, 0.904, 18.589], [3.179, 2.766, 19.329], [-0.787, 4.139, 19.379], [5.549, 1.374, 19.316]]}, "structure_relaxed_in_r2scan": {"lattice_angstrom": [[6.377, 0.0, 0.0], [-3.188, 5.523, 0.0], [-1.662, 0.999, 35.052]], "species": ["Rh", "V", "V", "V", "Rh", "N", "V", "V", "V", "Rh", "N", "N", "N", "Ga", "Ga", "Ga", "Ga", "N", "N", "N", "N", "Ga", "Ga", "Ga", "Ga", "N", "N", "N", "N", "Ga", "Ga", "Ga", "Ga", "N", "N", "N", "N", "Ga", "Ga", "Ga", "Ga", "N", "N", "N", "N", "Ga", "Ga", "Ga", "Ga", "N", "N", "N", "N", "Ga", "Ga", "Ga", "Ga", "N", "N", "N", "N", "Ga", "Ga", "Ga", "Ga", "N", "Ga", "N", "Ga", "N", "Ga", "Ga", "N", "N", "V", "N", "N", "N", "V", "V", "V", "V", "V", "V", "Rh", "V", "V", "V", "Rh", "V", "V", "V", "Rh", "V", "V", "V", "Rh", "V", "V", "V", "Rh", "V", "V", "V"], "cartesian_positions_angstrom": [[3.257, 3.625, -14.87], [2.554, 1.251, -14.268], [-0.774, 4.24, -14.235], [1.579, 5.316, -14.257], [-0.063, 1.728, -13.636], [2.922, 1.857, -12.554], [1.689, 3.286, -12.514], [-2.726, 5.216, -12.49], [4.514, 2.752, -12.418], [-0.069, 5.458, -11.879], [-3.15, 5.499, -10.652], [1.584, 2.833, -10.602], [4.747, 2.72, -10.543], [1.512, 4.695, -10.067], [0.023, 1.84, -10.087], [3.122, 1.742, -10.04], [-1.492, 4.609, -10.04], [0.01, 1.837, -8.106], [1.59, 4.628, -8.092], [-1.572, 4.606, -8.084], [3.179, 1.829, -8.069], [4.787, 2.751, -7.487], [1.591, 2.774, -7.482], [0.009, 0.005, -7.478], [3.194, 0.005, -7.425], [0.002, 0.002, -5.51], [4.782, 2.762, -5.514], [-0.0, 5.524, -5.479], [1.592, 2.769, -5.51], [1.598, 4.604, -4.875], [3.186, 1.849, -4.879], [-1.597, 4.6, -4.876], [-0.0, 1.844, -4.882], [1.594, 4.602, -2.917], [3.188, 1.841, -2.917], [-1.594, 4.602, -2.917], [0.0, 1.841, -2.917], [0.0, 0.0, -2.277], [4.783, 2.761, -2.277], [0.0, 5.522, -2.277], [1.594, 2.761, -2.277], [0.0, 0.0, -0.32], [4.783, 2.761, -0.32], [0.0, 5.522, -0.32], [1.594, 2.761, -0.32], [1.594, 4.602, 0.32], [3.188, 1.841, 0.32], [-1.594, 4.602, 0.32], [0.0, 1.841, 0.32], [1.594, 4.602, 2.277], [3.188, 1.841, 2.277], [-1.594, 4.602, 2.277], [0.0, 1.841, 2.277], [0.0, 0.0, 2.917], [4.783, 2.761, 2.917], [0.0, 5.522, 2.917], [1.594, 2.761, 2.917], [0.0, -0.009, 4.872], [4.778, 2.762, 4.883], [0.001, 5.532, 4.872], [1.579, 2.763, 4.872], [1.59, 4.603, 5.5], [3.17, 1.85, 5.509], [-1.585, 4.611, 5.51], [-0.005, 1.826, 5.508], [-0.013, 1.793, 7.465], [3.19, 5.456, 8.126], [3.148, 1.871, 7.466], [0.052, 5.56, 8.126], [1.591, 4.601, 7.46], [1.529, 2.787, 8.124], [4.779, 2.761, 8.049], [-1.553, 4.618, 7.468], [4.778, 2.763, 9.95], [1.596, 0.922, 10.278], [1.356, 2.855, 10.118], [0.198, 5.678, 10.119], [3.218, 5.268, 10.121], [5.126, 1.076, 10.824], [3.151, 3.313, 10.815], [-0.304, 3.896, 10.825], [0.816, 2.318, 12.177], [3.155, 0.889, 12.152], [-2.412, 5.084, 12.158], [4.774, 2.754, 12.946], [2.419, 3.277, 13.622], [0.034, 4.541, 13.593], [2.291, 5.949, 13.572], [1.579, 0.922, 14.329], [3.957, 1.375, 15.049], [0.009, 2.736, 15.046], [4.004, 4.165, 15.048], [1.592, 4.591, 15.794], [-0.021, 0.924, 16.492], [2.39, 2.292, 16.502], [-0.812, 5.043, 16.49], [4.772, 2.758, 17.215], [0.817, 3.229, 17.976], [3.183, 4.6, 17.96], [0.797, 5.932, 17.964], [1.582, 0.903, 18.593], [3.17, 2.746, 19.36], [-0.8, 4.132, 19.425], [5.54, 1.366, 19.319]]}}], "notes_on_the_results": {"notes": ["in cell 1 the two interfaces together hold much more N than the semiconductor's formula gives, as the search could add and remove atoms; a real contact with less N to draw on could have another barrier", "at electron barriers under 0.29 eV the Fermi level is inside r²SCAN's own conduction band, whose electrons may hold the barrier up", "the search could add or remove atoms at the chemical potentials given, as if from a reservoir, and the interface energy includes what that gained; had the two crystals been their only source, with pure elements left over, the same cells would give 1.70 J/m², or less if those elements reacted in turn"]}, "run_times": ["structure search with the learned potential PET-MAD (104 atoms): 541 s on 16 vCPUs (Intel Xeon).", "r²SCAN relaxation in our DFT code (104 atoms): 118 s on 16 vCPUs (AMD EPYC).", "r²SCAN single point in our DFT code (104 atoms): 1,002 s on 16 vCPUs (AMD EPYC)."]}